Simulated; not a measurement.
{"film": "amorphous In–Ga–Zn oxide (In:Ga:Zn = 2:1:2)", "defect": "one H in an oxygen vacancy", "method": "Plane-wave PAW DFT in VASP 6.6.1, with the potentials In_d, Ga_d_GW, Zn, O and H, at 450 eV, in a periodic amorphous cell of about 72 metal atoms, made self-consistent at the one k-point (¼, ¼, ¼). Each run begins with a rough one in PBEsol, which in a charged cell gives a BRMIX warning, as it starts from neutral atoms. Every run is a single point at a structure that r²SCAN relaxed in our DFT code, in a cell that a learned potential had quenched. A defect's structure is a minimum from a search about one site. It needn't be the lowest there, nor its charge the stable one. The cell has one defect for about 100 O, and a uniform background cancels any charge. Its O are matched to the perfect film's by the least movement, which also names any vacant site, and a distance from the defect is from the nearest of that site and its H. r²SCAN and LAK are meta-GGAs, and HSE06 is a screened hybrid. A quadrupole coupling, as NMR sees it, is C_Q = eQV_zz/h, where V_zz is the largest principal value in size of the electric field gradient at the nucleus, with the atoms at rest and no spin. η is that tensor's asymmetry, from 0 to 1, and near 1 the sign of C_Q means little. Q is 2.85783 for ²H, −25.58 for ¹⁷O, 772 for ¹¹⁵In, 107 for ⁷¹Ga and 122 for ⁶⁷Zn, in mb (Pyykkö, Mol. Phys. 116, 1328, 2018), the last good to 8%. The cores are frozen, so their polarisation is left out. The atoms described are any H, any hydroxyl's O, the nearest metal to any H on metal and, where electrons are trapped, the nearby metal or pair of metals whose spheres gain most s electrons in r²SCAN. Beside an H, those must also match the metals that hold the electrons in our DFT code. If that leaves no O or no metal, the most changed one is added, which is that within 4 Å whose 1s level the defect moves most, up or down. In, Ga and Zn count as bonded to O within 2.65, 2.35 and 2.5 Å, and to H within 2.45, 2.2 and 2.25, and H to O within 1.3.", "film's_making": "The film is modelled by 7 cubic, periodic and stoichiometric cells of 161 atoms, with no surface and no hydrogen of their own. A learned potential cooled each from a melt, at 10 K/ps from 1,900 to 700 K, at no pressure. 1 more of this film's cells was dropped for beginning to crystallise. r²SCAN relaxed the cells to zero pressure, though a cube keeps a shear stress of about 1 GPa, and aged them: it put a vacancy (neutral, and +2) or a proton at each O, or a hydride beside each metal atom, relaxed, undid that and relaxed again, and kept any form that was over 0.04 eV lower with no O–O or metal–metal bond. A wider search can still find lower ones. A sputtered or ALD film isn't made so, and its structure may differ.", "known_errors": "Against PySCF's r²SCAN with all electrons in 11 small molecules, the gradients at In, Ga and Zn were on average 10 to 12% too small with the usual potentials, and 2 to 4% with semicore ones, which free the next s and p shells. With either they were about 4% too small at O, and 3% too large at H. In four cells of amorphous InGaZnO₄, semicore potentials raised In's by 10%, Ga's by 9% and Zn's by 4%. No value here is corrected for that. In five defects' cells with the usual potentials, a cutoff of 600 eV or four k-points moved an element's in r²SCAN by under 1% on average. No larger cell was tried, and no second code has repeated a film.", "lab_check": "Against seven measured couplings of Zn, Ga and O in crystalline oxides and hydroxides, r²SCAN's median miss was 20%, which misses our bar of 15%, LAK's 20% and HSE06's 18%. r²SCAN's were 20 to 26% too small at three Ga, 43% at the one Zn, and up to 17% too large at three O. With semicore potentials, which we tried afterwards, its median miss was 18%. We found none at In or H, or in a film.", "series": "Quadrupole couplings: single H atoms in oxygen vacancies in amorphous In–Ga–Zn oxide (In:Ga:Zn = 2:1:2)", "cell": {"name": "cell 6, site 117", "atoms_with_no_defect": "In28 Ga14 Zn28 O91", "side_Å": 12.82, "film's_density_g/cm³": 6.03}, "charge": "−1", "hydrogen_is": "H on metal", "metals_about_the_vacant_site_in_the_perfect_film": "In2Zn", "atoms_within_4_Å_of_the_defect_or_described_below,_by_their_numbers_in_this_cell,_xyz_in_Å": "the vacant site: -1.05 -1.18 -1.47; H 160: 0.00 0.00 0.00; Zn 66: 0.61 -0.89 -1.30; In 16: -1.74 0.55 0.04; In 7: -0.64 -1.98 -3.23; O 111: -1.27 0.50 2.18; O 146: -1.35 -3.03 0.41; O 75: 1.88 0.45 -1.92; O 97: -3.18 -0.95 0.33; O 148: -1.81 1.54 -1.85; O 113: 1.46 -2.44 -0.27; Zn 52: -2.42 -3.73 -1.14; O 103: -2.59 -2.09 -4.14; O 124: -1.35 -4.13 -2.72; Zn 61: 2.57 -1.72 1.23; O 81: 0.34 0.05 -4.28; Ga 28: -0.20 1.80 2.92; O 91: 3.47 0.03 0.65; Ga 41: -2.64 -2.32 1.49; Ga 36: 0.32 -3.76 0.54; In 18: -0.74 1.69 -3.58; O 121: 1.49 2.24 2.41; Ga 31: 3.37 0.90 -0.99; O 144: -4.26 -2.92 -1.56; O 118: 2.01 -0.97 2.94; O 143: -3.18 2.02 0.36; Ga 30: -4.75 -1.39 -0.56; O 122: -4.90 -0.29 -2.05", "about_this_form": ["Its H is bonded as at charge +1, and metals nearby trap the two further electrons. Except in Ga-rich films with no In, such forms nearly always lie over their site's form at +1 in HSE06, even with the Fermi level at the conduction edge."], "nuclei": [{"nucleus": "²H of atom 160", "is": "an H on metal", "neighbours_(and_how_many_O_each_metal_has)": "Zn at 1.69 Å (2 O), In at 1.82 Å (4 O); nearest O at 2.58 and 2.73 Å", "C_Q_MHz": {"r²SCAN": 0.063, "LAK": 0.065, "HSE06": 0.064}, "η": {"r²SCAN": 0.42, "LAK": 0.42, "HSE06": 0.43}}, {"nucleus": "¹⁷O of atom 113", "is": "the most changed O within 4 Å", "neighbours_(and_how_many_O_each_metal_has)": "Ga at 1.93 Å (4 O), Ga at 1.93 Å (4 O), Zn at 2.00 Å (4 O), Zn at 2.05 Å (2 O)", "from_the_defect_Å": 2.86, "in_the_perfect_film": "Ga at 1.90 Å (4 O), Zn at 1.94 Å (4 O), Zn at 2.00 Å (4 O), Ga at 2.05 Å (5 O)", "moved_from_there_Å": 0.2, "in_the_perfect_film_in_r²SCAN": {"C_Q_MHz": -2.37, "η": 0.74}, "C_Q_MHz": {"r²SCAN": 1.47, "LAK": 1.53, "HSE06": 1.54}, "η": {"r²SCAN": 0.82, "LAK": 0.76, "HSE06": 0.76}}, {"nucleus": "⁶⁷Zn of atom 66", "is": "a metal with a share of the trapped electrons", "neighbours": "O at 1.95 and 2.05 Å; H at 1.69 Å; nearest metal In at 2.54 Å", "from_the_defect_Å": 1.69, "in_the_perfect_film": "O at 1.96, 1.97, 2.00 and 2.00 Å; nearest metal In at 2.90 Å", "moved_from_there_Å": 0.67, "s_electrons_gained_in_r²SCAN": 0.1, "in_the_perfect_film_in_r²SCAN": {"C_Q_MHz": 11.9, "η": 0.75}, "C_Q_MHz": {"r²SCAN": -13.5, "LAK": -14.0, "HSE06": -14.1}, "η": {"r²SCAN": 0.95, "LAK": 0.94, "HSE06": 0.94}}, {"nucleus": "¹¹⁵In of atom 7", "is": "a metal with a share of the trapped electrons", "neighbours": "O at 2.10, 2.15, 2.32 and 2.49 Å; nearest metal Zn at 2.54 Å", "from_the_defect_Å": 1.97, "in_the_perfect_film": "O at 2.04, 2.15, 2.19, 2.20, 2.23 and 2.24 Å; nearest metal Zn at 3.03 Å", "moved_from_there_Å": 0.09, "s_electrons_gained_in_r²SCAN": 0.21, "in_the_perfect_film_in_r²SCAN": {"C_Q_MHz": -206, "η": 0.5}, "C_Q_MHz": {"r²SCAN": -451, "LAK": -462, "HSE06": -476}, "η": {"r²SCAN": 0.44, "LAK": 0.42, "HSE06": 0.43}}], "other_atoms_within_4_Å": {"columns": "the atom (and its neighbours), its distance from the defect in Å, C_Q in MHz in the perfect film in r²SCAN, the same here in r²SCAN, LAK and HSE06, and η here in r²SCAN", "rows": ["In 16 (4 O and 1 H, was 5 O) 1.82 232 266 263 281 0.77", "O 111 (In2Ga, was InGaZn) 2.58 4.71 5.12 4.67 5.39 0.21", "O 146 (Ga2Zn) 2.66 6.81 5.99 5.67 6.13 0.61", "O 75 (GaZn2) 2.73 4.16 3.87 3.48 4.04 0.58", "O 97 (InGa2) 2.80 4.30 5.42 5.06 5.66 0.39", "O 148 (In2Zn) 2.85 4.26 5.00 4.37 5.31 0.41", "Zn 52 (4 O) 2.91 13.6 -14.2 -14.4 -14.6 0.97", "O 103 (In3Zn) 3.21 2.45 -2.09 -2.00 2.24 0.98", "O 124 (In3Zn) 3.21 1.97 2.72 2.61 2.80 0.14", "Zn 61 (4 O) 3.33 -16.6 -13.4 -13.6 -13.9 0.31", "O 81 (In3Zn) 3.36 -1.85 2.45 2.36 2.59 0.89", "Ga 28 (4 O) 3.43 -12.0 14.9 14.8 15.5 0.80", "O 91 (InGaZn2) 3.54 -2.33 -2.29 -2.10 -2.43 0.53", "Ga 41 (4 O) 3.55 -16.0 -19.8 -19.8 -20.6 0.32", "Ga 36 (4 O) 3.55 17.8 21.6 21.7 22.4 0.36", "In 18 (4 O) 3.58 243 320 315 340 0.48", "O 121 (In2Ga) 3.61 4.56 4.68 4.30 4.93 0.39", "Ga 31 (4 O) 3.62 15.5 -17.9 -18.0 -18.9 0.78", "O 144 (InGaZn2) 3.66 -0.98 -1.43 -1.34 -1.53 0.33", "O 118 (InGaZn) 3.69 4.94 4.84 4.50 5.02 0.86", "O 143 (InGaZn2) 3.78 -2.64 -3.11 -3.02 -3.22 0.33", "Ga 30 (4 O) 3.81 -15.9 -13.7 -13.7 -14.3 0.80", "O 122 (In2Ga) 3.99 4.10 4.64 4.28 4.88 0.49"]}, "run_times": ["r²SCAN ground state, with core levels and field gradients, in VASP, 2 runs (161 atoms): 481 to 761 s each on 16 vCPUs (AMD EPYC, Intel Xeon).", "LAK ground state, with core levels and field gradients, in VASP (161 atoms): 644 s on 16 vCPUs (AMD EPYC).", "HSE06 ground state, with core levels and field gradients, in VASP (161 atoms): 3,280 s on 16 vCPUs (AMD EPYC)."]}